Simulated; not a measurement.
{"formula": "Sr3Ag2In4", "space_group": "C2/m", "property": "Bader charges", "method": {"name": "r²SCAN, with Bader's analysis of the density", "program": "our DFT code", "known_error": "In our tests on over 100 crystals, our DFT code's and VASP's mean charges of an element differed by 0.01 e in the median, and by about 0.3 e at most, in perchlorates, where our DFT code's match a calculation with all the electrons."}, "notes": ["Sites are numbered by element in the order of the structure's list, and are given only where an element's atoms differ by 0.05 e or more.", "A Bader charge is not an oxidation state: in a salt it's usually smaller, and in an alloy it also counts how the atoms share the space.", "Our own script averages the atoms' charges, and gives any maximum of the density on a bond between two like atoms of a non-metal or metalloid to those atoms.", "Electrons between the atoms, as in an electride, count as an atom's unless the density has a maximum there."], "structure": {"cell": {"a": 11.835, "b": 4.913, "c": 9.584, "beta": 112.77}, "sites": [["Sr", "2a", 0, 0, 0], ["Sr", "4i", 0.3181, 0, 0.3567], ["Ag", "4i", 0.4066, 0, 0.7362], ["In", "4i", 0.0187, 0, 0.3564], ["In", "4i", 0.2574, 0, 0.9165]], "relaxed_in": "r²SCAN", "starting_structure": "a calculated one from the Alexandria database"}, "values": {"mean_charges_e": {"Sr": 1.35, "Ag": -0.81, "In": -0.61}, "charges_of_unlike_sites_e": {"In1": -0.65, "In2": -0.57}, "mean_basin_volumes_Å3": {"Sr": 20.7, "Ag": 31.0, "In": 33.2}}, "ground_state": {"method": "r²SCAN", "program": "our DFT code", "energy_above_hull_meV_per_atom": 8, "magnetic_order": "none"}, "run_times": {"this_property": ["Our DFT code, r²SCAN single point with Bader charges (9 atoms, 384 k-points): 18 s on 16 vCPUs (AMD EPYC)."]}}